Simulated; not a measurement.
{"formula": "CaLaPuO6", "space_group": "P-31c", "property": "orbital make-up of the electronic states", "method": {"name": "r²SCAN+U (U = 1 eV on Pu), with Löwdin's projections of the states", "program": "dft", "known_error": "We haven't tested it with a U on an f shell, and without a U another choice of orbitals often changes a share by 10 to 60% of itself, and typically moves a centre by 0.1 eV, or by 0.3 for an early metal's d and 0.7 for a metal's p."}, "notes": ["The DFT code projects the states on free atoms' orbitals, made orthogonal by Löwdin's method, and our own script averages over energy, so counts and shares are approximate.", "A shell's centre is the mean energy of the middle 80% of its filled states, over all its element's atoms, and its marks are the means around their 10% and 90% points. Its count includes its share of the bonds, so a formally empty shell has one too.", "What a shell has below the lowest energy that is counted, as in the 2s bands of N, O and F, is left out, so its count can be short.", "Energies are from the valence-band top, and states are counted down to −12 eV. A shell may have gaps between its marks, so its centre is a mean and needn't be a level. Weight in a distant band can pull a mark far out, and the centre too.", "The U lowers the filled states of the shell that it acts on and raises the empty ones, so these figures depend on its size.", "In reality the 5f states of Pu are much changed by spin–orbit coupling and by correlation, which are left out, so their figures are only a rough guide.", "The shares of the highest filled and the lowest empty state are means over any states that are degenerate with them. Those within 0.3 eV can differ, since a flatter band nearby can outweigh that state.", "The rest of the states lies in shells that aren't named, such as most elements' outer s, or in no orbital, as between the atoms. Most metals' empty p shells aren't projected on, so their neighbours' counts and shares take in part of that weight.", "The empty d shell of Ca is projected on for the shares, and not for the counts.", "The d shells of Ca, La and Pu are wide enough to take in part of the neighbours' states, so their weight in the filled states can be too high.", "The f shell of La is empty in the free atom, so its count is mixed in from other states, and its weight in the filled states depends much on the projection.", "The remaining notes are on the crystal's structure and ground state.", "With spin–orbit coupling a gap in r²SCAN+U is usually too narrow, so it needn't be nearer the real one than the gap without.", "r²SCAN+U can choose the wrong magnetic order, or give one to a crystal that really has none."], "caution": "The crystal's structure or ground state is in some doubt; see the notes after the results.", "values": {"filled_shells": {"La 5d": {"electrons_per_atom": 1.0, "centre_eV": -2.41, "lower_mark_eV": -3.5, "upper_mark_eV": -0.6}, "La 4f": {"electrons_per_atom": 0.2, "centre_eV": -1.45, "lower_mark_eV": -2.9, "upper_mark_eV": -0.4}, "Pu 6d": {"electrons_per_atom": 1.6, "centre_eV": -3.12, "lower_mark_eV": -3.5, "upper_mark_eV": -2.4}, "Pu 5f": {"electrons_per_atom": 4.7, "centre_eV": -1.82, "lower_mark_eV": -2.8, "upper_mark_eV": -0.7}, "O 2p": {"electrons_per_atom": 4.6, "centre_eV": -1.87, "lower_mark_eV": -3.3, "upper_mark_eV": -0.5}}, "shares_within_0.3_eV_of_the_valence_band_top_percent": {"O 2p": 87, "Pu 5f": 5, "La 5d": 1, "La 4f": 1, "the rest": 6}, "shares_within_0.3_eV_of_the_conduction_band_bottom_percent": {"Pu 5f": 77, "O 2p": 17, "La 5d": 2, "Ca 3d": 1, "La 4f": 1, "the rest": 2}, "shares_of_the_highest_filled_state_percent": {"O 2p": 93, "Pu 5f": 2, "the rest": 5}, "shares_of_the_lowest_empty_state_percent": {"Pu 5f": 78, "O 2p": 15, "La 5d": 3, "Ca 3d": 1, "the rest": 2}}, "structure": {"cell": {"a": 5.747, "c": 9.809}, "sites": [["Ca", "2c", "1/3", "2/3", 0.25], ["La", "2b", 0, 0, 0], ["Pu", "2d", "2/3", "1/3", 0.25], ["O", "12i", 0.0423, 0.3764, 0.6376]], "relaxed_in": "r²SCAN+U (U = 1 eV on Pu)", "starting_structure": "a calculated one from the Alexandria database"}, "ground_state": {"method": "r²SCAN+U", "program": "dft", "energy_above_hull_meV_per_atom": 71, "magnetic_order": "antiferromagnetic", "kind_of_order_is_decided_in_this_method": false}, "notes_on_the_results": {"notes": ["The remaining notes are on the crystal's structure and ground state.", "The ground state's moments on plutonium are the spins alone, without the orbital moments that spin–orbit coupling brings. The real moments on plutonium, and their order, may be quite different, or they may vanish.", "The magnetic order is undecided, since the lowest states are too close to rank with confidence.", "The gap depends on the order: in r²SCAN+U and on the same k-points, another state, with a net moment of 1.0 μB per formula unit, has a gap that is 0.06 eV narrower.", "The electrons with a U may settle in several states, and this is the lowest that a search found in this cell."]}, "run_times": {"this_property": ["r²SCAN+U single point with density of states, 2 runs (18 atoms, 75 k-points, 726-point k-mesh for the density of states, spin-polarised): 2.2 to 3.1 min each on 16 vCPUs (Intel Xeon).", "Of these, the runs added for the analysis of the shells (methods run: r²SCAN+U) used 35 vCPU-minutes.", "Of these, the runs added for the analysis of the band edges (methods run: r²SCAN+U) used 49 vCPU-minutes.", "A calculation may also rest on runs that weren't added for it."]}}